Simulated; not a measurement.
{"formula": "Ba2ZnAl4Ge3", "space_group": "P-4m2", "property": "orbital make-up of the electronic states", "method": {"name": "r²SCAN, with Löwdin's projections of the states", "program": "our DFT code", "known_error": "In our tests on 61 crystals, our DFT code and VASP agreed within 0.05 eV on a centre and 1 point on a share nine times in ten, but another choice of orbitals often changes a share by 10 to 60% of itself, and typically moves a centre by 0.1 eV, or by 0.3 for an early metal's d and 0.7 for a metal's p."}, "notes": ["Our DFT code projects the states on free atoms' orbitals, made orthogonal by Löwdin's method, and our own script averages over energy, so counts and shares are approximate.", "A shell's centre is the mean energy of the middle 80% of its filled states, over all its element's atoms, and its marks are the means around their 10% and 90% points. Its count includes its share of the bonds, so a formally empty shell has one too.", "In our tests against measurement (in arXiv:1505.05245 and arXiv:2007.11150), r²SCAN put the d states of Zn and Cd 1.6 to 3.2 eV too high.", "Energies are from the Fermi level, and states are counted down to −17 eV. A shell may have gaps between its marks, so its centre is a mean and needn't be a level. Weight in a distant band can pull a mark far out, and the centre too.", "Densities of states are of both spins, and are converged to about 5%, except beside narrow peaks and in dips. Those at the Fermi level are averaged over about 0.1 eV, so beside a steep edge they take in its tail.", "The rest of the states lies in shells that aren't named, such as most elements' outer s, or in no orbital, as between the atoms. Most metals' empty p shells aren't projected on, so their neighbours' counts and shares take in part of that weight.", "The empty d shell of Ba is projected on for the shares, and not for the counts.", "The d shell of Ba is wide enough to take in part of the neighbours' states, so its weight at the Fermi level can be too high.", "These states are calculated without spin–orbit coupling, which would split Ba 5p."], "values": {"filled_shells": {"Ba 5p": {"electrons_per_atom": 5.9, "centre_eV": -14.04, "lower_mark_eV": -14.2, "upper_mark_eV": -12.8}, "Zn 3d": {"electrons_per_atom": 10.0, "centre_eV": -7.57, "lower_mark_eV": -7.8, "upper_mark_eV": -7.4}, "Al 3p": {"electrons_per_atom": 2.3, "centre_eV": -3.93, "lower_mark_eV": -10.4, "upper_mark_eV": -0.8}, "Ge 4s": {"electrons_per_atom": 1.4, "centre_eV": -9.07, "lower_mark_eV": -10.6, "upper_mark_eV": -3.9}, "Ge 4p": {"electrons_per_atom": 3.2, "centre_eV": -3.55, "lower_mark_eV": -6.6, "upper_mark_eV": -1.5}}, "states_at_the_fermi_level_per_eV_per_atom": 0.25, "mean_states_per_eV_per_atom_in_ranges_from_the_fermi_level": {"−1.5 to 0 eV": 0.31, "−0.3 to 0 eV": 0.28, "0 to 0.3 eV": 0.26, "0 to 1.5 eV": 0.48}, "shares_at_the_fermi_level_percent": {"Al 3p": 36, "Ba 5d": 21, "Ge 4p": 13, "Ge 4s": 6, "the rest": 24}, "states_at_the_fermi_level_per_eV_per_atom_of_its_element": {"Ba 5d": 0.26, "Zn 3d": 0.007, "Al 3p": 0.22, "Ge 4s": 0.054, "Ge 4p": 0.11}}, "structure": {"cell": {"a": 4.67, "c": 10.414}, "sites": [["Ba", "2g", 0, 0.5, 0.2416], ["Zn", "1a", 0, 0, 0], ["Al", "1c", 0.5, 0.5, 0.5], ["Al", "1d", 0, 0, 0.5], ["Al", "2g", 0, 0.5, 0.8804], ["Ge", "1b", 0.5, 0.5, 0], ["Ge", "2g", 0, 0.5, 0.6231]], "relaxed_in": "r²SCAN", "starting_structure": "a calculated one from the Alexandria database"}, "ground_state": {"method": "r²SCAN", "program": "our DFT code", "energy_above_hull_meV_per_atom": 92, "magnetic_order": "none"}, "notes_on_the_results": {"notes": ["Within 1.5 eV of the Fermi level the density of states, per eV and atom and averaged over about 0.1 eV, is highest (0.58) at +0.50 eV. Within 1.5 eV of the Fermi level it is lowest (0.13) at −0.75 eV."]}, "run_times": {"this_property": ["Our DFT code, r²SCAN single point with density of states, 2 runs (10 atoms, 256 k-points, 1,372-point k-mesh for the density of states): 23 to 25 s each on 16 vCPUs (AMD EPYC).", "Of these, the runs added for the analysis of the shells (methods run: r²SCAN) used 6.1 vCPU-minutes.", "Of these, the runs added for the analysis of the Fermi level (methods run: r²SCAN) used 6.7 vCPU-minutes.", "A calculation may also rest on runs that weren't added for it."]}}